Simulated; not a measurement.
{"formula": "CsAgCeCl6", "space_group": "P-31c", "property": "orbital make-up of the electronic states", "method": {"name": "r²SCAN+rVV10, with Löwdin's projections of the states", "program": "our DFT code", "known_error": "In our tests on 61 crystals, our DFT code and VASP agreed within 0.05 eV on a centre and 1 point on a share nine times in ten, but another choice of orbitals often changes a share by 10 to 60% of itself, and typically moves a centre by 0.1 eV, or by 0.3 for an early metal's d and 0.7 for a metal's p."}, "notes": ["Our DFT code projects the states on free atoms' orbitals, made orthogonal by Löwdin's method, and our own script averages over energy, so counts and shares are approximate.", "A shell's centre is the mean energy of the middle 80% of its filled states, over all its element's atoms, and its marks are the means around their 10% and 90% points. Its count includes its share of the bonds, so a formally empty shell has one too.", "Energies are from the valence-band top, and states are counted down to −12 eV, or −17 for Cs 5p, Ce 5d and Cl 3p. A shell may have gaps between its marks, so its centre is a mean and needn't be a level. Weight in a distant band can pull a mark far out, and the centre too.", "The shares of the highest filled and the lowest empty state are means over any states that are degenerate with them. Those within 0.3 eV can differ, since a flatter band nearby can outweigh that state.", "The rest of the states lies in shells that aren't named, such as most elements' outer s, or in no orbital, as between the atoms. Most metals' empty p shells aren't projected on, so their neighbours' counts and shares take in part of that weight.", "The empty d shell of Cs isn't projected on, so the other atoms' shares take in part of that weight.", "The d shell of Ce is wide enough to take in part of the neighbours' states, so its weight in the filled states can be too high.", "These states are calculated without spin–orbit coupling, which would split Ce 4f and Cs 5p.", "The remaining notes are on the crystal's structure and ground state.", "r²SCAN+rVV10 puts Cu's and Ag's filled d levels too high, so such a compound's gap is typically 1 to 2 eV too narrow, and can close."], "values": {"filled_shells": {"Cs 5p": {"electrons_per_atom": 6.0, "centre_eV": -6.86, "lower_mark_eV": -6.9, "upper_mark_eV": -6.6}, "Ag 4d": {"electrons_per_atom": 9.9, "centre_eV": -1.63, "lower_mark_eV": -3.2, "upper_mark_eV": -0.1}, "Ce 5d": {"electrons_per_atom": 1.9, "centre_eV": null, "lower_mark_eV": null, "upper_mark_eV": -2.1}, "Ce 4f": {"electrons_per_atom": 1.0, "centre_eV": -1.65, "lower_mark_eV": -2.4, "upper_mark_eV": -0.3}, "Cl 3p": {"electrons_per_atom": 5.4, "centre_eV": -2.26, "lower_mark_eV": -3.3, "upper_mark_eV": -1.1}}, "shares_within_0.3_eV_of_the_valence_band_top_percent": {"Ag 4d": 49, "Cl 3p": 46, "Ce 4f": 4, "Ce 5d": 1, "the rest": 2}, "shares_within_0.3_eV_of_the_conduction_band_bottom_percent": {"Ce 4f": 96, "Cl 3p": 3}, "shares_of_the_highest_filled_state_percent": {"Ag 4d": 47, "Cl 3p": 47, "Ce 4f": 3, "Ce 5d": 1, "the rest": 1}, "shares_of_the_lowest_empty_state_percent": {"Ce 4f": 100}}, "structure": {"cell": {"a": 6.751, "c": 15.987}, "sites": [["Cs", "2b", 0, 0, 0], ["Ag", "2c", "1/3", "2/3", 0.25], ["Ce", "2d", "2/3", "1/3", 0.25], ["Cl", "12i", 0.0091, 0.36, 0.6526]], "relaxed_in": "r²SCAN+rVV10", "starting_structure": "a calculated one from the Alexandria database"}, "ground_state": {"method": "r²SCAN+rVV10", "program": "our DFT code", "energy_above_hull_meV_per_atom": 59, "magnetic_order": "none"}, "notes_on_the_results": {"notes": ["Part of Ce 5d lies far down, among the s bands, which pull its lower mark down to −14.5 eV, and can pull its centre too, which comes out at −4.64 eV, so neither is given as a value.", "The highest energy at which Cs 5p holds most of the states is −6.79 eV, and the next band begins 3.15 eV above that."]}, "run_times": {"this_property": ["Our DFT code, r²SCAN+rVV10 single point with density of states (18 atoms, 75 k-points, 400-point k-mesh for the density of states): 33 s on 16 vCPUs (AMD EPYC)."]}}